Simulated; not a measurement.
{"formula": "C14H17N3O2", "space_group": "P-1", "property": "orbital make-up of the electronic states", "method": {"name": "r²SCAN+rVV10, with Löwdin's projections of the states", "program": "our DFT code", "known_error": "In our tests on 61 crystals, our DFT code and VASP agreed within 0.05 eV on a centre and 1 point on a share nine times in ten, but another choice of orbitals often changes a share by 10 to 60% of itself, and typically moves a centre by 0.1 eV, or by 0.3 for an early metal's d and 0.7 for a metal's p."}, "notes": ["Our DFT code projects the states on free atoms' orbitals, made orthogonal by Löwdin's method, and our own script averages over energy, so counts and shares are approximate.", "A shell's centre is the mean energy of the middle 80% of its filled states, over all its element's atoms, and its marks are the means around their 10% and 90% points. Its count includes its share of the bonds, so a formally empty shell has one too.", "What a shell has below the lowest energy that is counted, as in the 2s bands of N, O and F, is left out, so its count can be short.", "Energies are from the valence-band top, and states are counted down to −12 eV. A shell may have gaps between its marks, so its centre is a mean and needn't be a level. Weight in a distant band can pull a mark far out, and the centre too.", "The shares of the highest filled and the lowest empty state are means over any states that are degenerate with them. Those within 0.3 eV can differ, since a flatter band nearby can outweigh that state.", "The rest of the states lies in shells that aren't named, such as most elements' outer s, or in no orbital, as between the atoms.", "The remaining notes are on the crystal's structure and ground state.", "In a crystal of molecules, the gap in r²SCAN+rVV10 was typically 35 to 45% narrower than by G₀W₀ in our tests."], "structure": {"cell": {"a": 7.697, "b": 9.656, "c": 9.657, "alpha": 79.53, "beta": 86.8, "gamma": 73.97}, "sites": [["C", "2i", -0.0043, 0.154, 0.0735], ["C", "2i", 0.0757, 0.0599, 0.1937], ["C", "2i", 0.1624, 0.7387, 0.9061], ["C", "2i", 0.1623, 0.8374, 0.6712], ["C", "2i", 0.1712, 0.5576, 0.3811], ["C", "2i", 0.2333, 0.6312, 0.0249], ["C", "2i", 0.2497, 0.9607, 0.1895], ["C", "2i", 0.2672, 0.5531, 0.1385], ["C", "2i", 0.2744, 0.3174, 0.2934], ["C", "2i", 0.3006, 0.4704, 0.2823], ["C", "2i", 0.297, 0.1079, 0.748], ["C", "2i", 0.3372, 0.2927, 0.8895], ["C", "2i", 0.4025, 0.882, 0.2011], ["C", "2i", 0.4116, 0.2086, 0.7699], ["H", "2i", 0.057, 0.15, 0.9708], ["H", "2i", 0.0315, 0.5662, 0.3568], ["H", "2i", 0.139, 0.3247, 0.259], ["H", "2i", 0.1755, 0.9163, 0.4643], ["H", "2i", 0.1885, 0.6675, 0.3698], ["H", "2i", 0.1583, 0.1736, 0.7252], ["H", "2i", 0.2011, 0.5009, 0.489], ["H", "2i", 0.1982, 0.3576, 0.8658], ["H", "2i", 0.2916, 0.2631, 0.4032], ["H", "2i", 0.2988, 0.0249, 0.8417], ["H", "2i", 0.3615, 0.7688, 0.5279], ["H", "2i", 0.3383, 0.2171, 0.9885], ["H", "2i", 0.3493, 0.0535, 0.6588], ["H", "2i", 0.373, 0.253, 0.2279], ["H", "2i", 0.4182, 0.3657, 0.9027], ["H", "2i", 0.4287, 0.6046, 0.7298], ["H", "2i", 0.4561, 0.3868, 0.6542], ["O", "2i", 0.4094, 0.3055, 0.6391], ["O", "2i", 0.4796, 0.4605, 0.3242], ["N", "2i", 0.0017, 0.9372, 0.679], ["N", "2i", 0.2429, 0.7333, 0.7796], ["N", "2i", 0.245, 0.8434, 0.5457]], "relaxed_in": "r²SCAN+rVV10", "starting_structure": "a measured one from the Crystallography Open Database"}, "values": {"filled_shells": {"C 2p": {"electrons_per_atom": 2.7, "centre_eV": -4.5, "lower_mark_eV": -8.7, "upper_mark_eV": -1.2}, "H 1s": {"electrons_per_atom": 0.6, "centre_eV": -5.01, "lower_mark_eV": -9.0, "upper_mark_eV": -3.0}, "O 2p": {"electrons_per_atom": 4.7, "centre_eV": -3.6, "lower_mark_eV": -8.2, "upper_mark_eV": -1.0}, "N 2p": {"electrons_per_atom": 3.8, "centre_eV": -4.24, "lower_mark_eV": -9.5, "upper_mark_eV": -0.5}}, "shares_within_0.3_eV_of_the_valence_band_top_percent": {"N 2p": 55, "C 2p": 43, "O 2p": 1, "the rest": 1}, "shares_within_0.3_eV_of_the_conduction_band_bottom_percent": {"C 2p": 64, "N 2p": 30, "O 2p": 1, "H 1s": 1, "the rest": 4}, "shares_of_the_highest_filled_state_percent": {"N 2p": 51, "C 2p": 46, "O 2p": 2, "the rest": 1}, "shares_of_the_lowest_empty_state_percent": {"C 2p": 64, "N 2p": 30, "O 2p": 1, "H 1s": 1, "the rest": 4}}, "ground_state": {"method": "r²SCAN+rVV10", "program": "our DFT code", "energy_above_hull_meV_per_atom": 254, "magnetic_order": "none"}, "notes_on_the_results": {"notes": ["The remaining notes are on the crystal's structure and ground state.", "Its volume ends 6% smaller than in the measured structure from which it began. The calculation leaves out thermal and zero-point expansion."]}, "run_times": {"this_property": ["Our DFT code, r²SCAN+rVV10 single point with density of states (72 atoms, 36 k-points, 288-point k-mesh for the density of states): 2.2 min on 16 vCPUs (AMD EPYC)."]}}